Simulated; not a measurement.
{"formula": "NaYbP2S6", "space_group": "P-1", "property": "electric field gradients and quadrupole couplings", "method": {"name": "r²SCAN", "program": "dft", "known_error": "In our tests on 74 crystals, none a known magnet or with a U, 83 quadrupole couplings lay typically 10% from the measured ones, but small ones can be far off, and in four salts with nearly degenerate d orbitals Fe's Mössbauer splittings were mostly 1.6 to 3 times too large."}, "notes": ["The gradients are for atoms at rest. Vzz is the tensor's principal value of largest size. A coupling is the size of eQVzz/h, for the isotope's tabulated quadrupole moment Q (Stone, IAEA, INDC(NDS)-0833, 2021). A site's number counts its element's sites in the structure's order.", "Spin–orbit coupling is left out, which can move the gradients at and beside Yb. In our tests it moved some heavy elements' by next to nothing, and Bi's in Bi₂Se₃ by over half.", "The gradients are those of the magnetic state, whose order, uneven filling of the orbitals or slight distortion can give a site a gradient or an asymmetry that the structure's symmetry forbids. Where it makes a site's atoms differ, the largest is given. An NQR line leaves out the hyperfine field of that order, which would split it.", "The remaining notes are on the crystal's structure and ground state.", "r²SCAN binds trivalent Yb too weakly, by about 0.6 eV for each Yb atom beyond its usual error, and divalent YbCl₂ by 0.4, in our tests against measurement. It also puts Yb's filled 4f levels too high, which narrows the gap of a compound of divalent Yb or closes it.", "r²SCAN can give a metal moments that are too large, or that the real one lacks, and can choose the wrong order."], "caution": "The crystal's structure or ground state is in some doubt; see the notes after the results.", "values": {"sites": {"Na": {"Vzz_1e21_V_per_m2": 0.76, "asymmetry": 0.51, "Vzz_axis": "towards a neighbouring S", "isotope": "23Na", "quadrupole_coupling_size_MHz": 1.91, "highest_NQR_line_MHz": 0.995}, "Yb": {"Vzz_1e21_V_per_m2": null}, "P1": {"Vzz_1e21_V_per_m2": -0.47, "asymmetry": 0.57}, "P2": {"Vzz_1e21_V_per_m2": 0.94, "asymmetry": 0.45}, "S1": {"Vzz_1e21_V_per_m2": 17.7, "asymmetry": 0.19, "isotope": "33S", "quadrupole_coupling_size_MHz": 29.8, "highest_NQR_line_MHz": 15.0}, "S2": {"Vzz_1e21_V_per_m2": 17.4, "asymmetry": 0.25, "isotope": "33S", "quadrupole_coupling_size_MHz": 29.3, "highest_NQR_line_MHz": 14.8}, "S3": {"Vzz_1e21_V_per_m2": 16.1, "asymmetry": 0.14, "isotope": "33S", "quadrupole_coupling_size_MHz": 26.9, "highest_NQR_line_MHz": 13.5}, "S4": {"Vzz_1e21_V_per_m2": 16.8, "asymmetry": 0.14, "isotope": "33S", "quadrupole_coupling_size_MHz": 28.1, "highest_NQR_line_MHz": 14.1}, "S5": {"Vzz_1e21_V_per_m2": 17.4, "asymmetry": 0.25, "isotope": "33S", "quadrupole_coupling_size_MHz": 29.2, "highest_NQR_line_MHz": 14.7}, "S6": {"Vzz_1e21_V_per_m2": 18.3, "asymmetry": 0.16, "isotope": "33S", "quadrupole_coupling_size_MHz": 30.8, "highest_NQR_line_MHz": 15.5}}}, "structure": {"cell": {"a": 6.935, "b": 7.127, "c": 9.165, "alpha": 86.99, "beta": 87.95, "gamma": 88.47}, "sites": [["Na", "2i", 0.0333, 0.1053, 0.2174], ["Yb", "2i", 0.4785, 0.6182, 0.2474], ["P", "2i", 0.1501, 0.5366, 0.5281], ["P", "2i", 0.4343, 0.8907, 0.9355], ["S", "2i", 0.1497, 0.533, 0.7482], ["S", "2i", 0.2062, 0.7958, 0.0605], ["S", "2i", 0.2012, 0.7886, 0.427], ["S", "2i", 0.33, 0.3355, 0.4476], ["S", "2i", 0.3572, 0.3161, 0.0636], ["S", "2i", 0.3686, 0.0192, 0.7426]], "relaxed_in": "r²SCAN", "starting_structure": "a measured one from the Crystallography Open Database"}, "ground_state": {"method": "r²SCAN", "program": "dft", "energy_above_hull_meV_per_atom": 0, "magnetic_order": "ferromagnetic", "kind_of_order_is_decided_in_this_method": false}, "notes_on_the_results": {"notes": ["In 10²¹ V/m², Vzz comes out as −6.51 (asymmetry 0.53) at Yb. That isn't given as a value, since the f shell may be partly filled, and this calculation can't be relied on for which of its orbitals are filled.", "At P1, P2, S1, S2, S3, S4, S5 and S6, a coarser mesh of k-points may change the gradient by up to a quarter, or by 0.04 × 10²¹ V/m² where it is small.", "The remaining notes are on the crystal's structure and ground state.", "Learned potentials relaxed some other structures of this formula and put them higher, and DFT didn't calculate them, so one may still be lower.", "The magnetic order is undecided, since the lowest states are too close to rank with confidence.", "With an open 4f shell on Yb, the crystal may really have a gap: in our tests r²SCAN left none in NaYbS₂, to which HSE06 gave 2.2 eV."]}, "run_times": {"this_property": ["r²SCAN single point with electric field gradients, 2 runs (20 atoms, spin-polarised): 6.8 min (200 k-points) and 25 min (450 k-points) on 32 vCPUs.", "r²SCAN single point with electric field gradients, with its SCF unconverged (20 atoms, 200 k-points, spin-polarised): 6.8 min on 16 vCPUs (AMD EPYC).", "Together these used 19 vCPU-hours."]}}